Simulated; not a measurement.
{"material": "Mg₅Ga₂ on Si(110)", "family": "metallic compounds on silicon and germanium", "design": {"semiconductor": "Si", "face": "(110)", "contact": "Mg5Ga2"}, "name": "Mg₅Ga₂ on Si(110)", "semiconductor": "Si", "semiconductor_face": "(110)", "contact": "Mg5Ga2", "contact_structure": "relaxed from COD 1522852", "contact_space_group": "Ibam", "spin": "none, so any magnetic order is left out", "terminating_element": null, "segregated_element": null, "method": "Periodic cells of alternating semiconductor and contact, each with two interfaces and its own orientation of the contact, which takes the strain. The learned potential PET-MAD chose each cell's endings and arrangement. Our DFT code then relaxed all but the semiconductor's middle in r²SCAN (PAW, 480 eV). A barrier joins r²SCAN's Fermi level to the bulk's HSE06 band edges through the electrostatic potential in that middle, with spin–orbit coupling in the valence edge. It and the interface energy are means of the cell's two interfaces. The interface energy is against the bulk semiconductor and the strained contact, whose strain energy is the learned potential's, at the chemical potentials given, which are in the middle of any range that is left free, and against the pure element for any added atoms. That with no reservoir has each cell at the potentials that favour it least, of those that the two crystals allow. A relaxation has settled once its forces are under 0.12 eV/Å and the next step promises under 0.03 eV, or once they are under 0.35 eV/Å and two steps have gained under 0.03 eV.", "check_against_measurements": {"summary": "This method failed its comparison with measurements on such contacts. Against published barriers of 12 compound contacts on Si and Ge, half of them sputtered nitrides and most with one reading, it was 0.30 eV off (root mean square). The difference between two contacts was 0.36 eV off, which is worse than the 0.26 eV of predicting none, and had the right sign in only 7 of 18 pairs that differ by 0.2 eV or more. Three of the nitrides, including the worst miss, had an amorphous layer at the interface, which the calculation lacks, but it fails without them too. SiGe and interface energies are unchecked. So these values are this method's, and aren't known to be a real contact's.", "properties": {}}, "notes": ["with one cell, the barrier is that of the arrangement found, and another search could give a different one", "every interface is clean and at 0 K; the search lets the outer 3 to 4 Å of each crystal mix, which for a reactive metal can take up most or all of the contact, as that may be only 11 Å thick", "the search is short and can miss the lowest arrangement, and the barriers have no image lowering or band bending", "the k-mesh is shifted to leave out the zone's centre, so states at a band's very edge aren't sampled; a negative barrier means that the Fermi level lies in the band, and its size is rough", "VASP supplied the band edges' small steps from the k-mesh to the true extrema, and the spin–orbit shift"], "electron_barrier_eV": 0.55, "hole_barrier_eV": 0.56, "hse06_band_gap_eV": 1.12, "interface_energy_J_per_m2": 0.68, "interface_energy_with_no_reservoir_J_per_m2": 0.73, "values_are": "means over the cells", "cells_without_a_result": 0, "barrier_standard_error_eV": 0.14, "barrier_standard_error_is": "from the 0.14 eV by which such a contact's cells usually scatter", "chemical_potentials_against_the_elements_eV": {"Si": 0.0, "Mg": -0.1, "Ga": -0.25}, "cells": [{"contact_face": "(110)", "contact_strains_percent": [-2.1, -6.4], "area_angstrom2": 83.7, "formula": "Ga13Mg37Si104", "electron_barrier_eV": 0.55, "hole_barrier_eV": 0.56, "interface_energy_J_per_m2": 0.68, "rough_electron_barriers_at_the_semiconductors_upper_and_lower_faces_from_the_field_in_its_middle_eV": [0.62, 0.49], "k_mesh": [4, 4, 1], "largest_force_eV_per_angstrom": 0.041, "relaxation_settled": true, "thickest_mixed_layer_angstrom": 0.0, "contact_atoms": 50, "contact_atoms_over_3.6_angstrom_from_the_semiconductors": 30, "structure_from_the_learned_potential": {"lattice_angstrom": [[-7.693, 0.0, 0.0], [-3.846, -10.879, 0.0], [-4.575, -3.396, 36.788]], "species": ["Ga", "Ga", "Mg", "Mg", "Mg", "Ga", "Mg", "Mg", "Mg", "Mg", "Mg", "Mg", "Si", "Si", "Si", "Si", "Si", "Si", "Si", "Si", "Si", "Si", "Si", "Si", "Si", "Si", "Si", "Si", "Si", "Si", "Si", "Si", "Si", "Si", "Si", "Si", "Si", "Si", "Si", "Si", "Si", "Si", "Si", "Si", "Si", "Si", "Si", "Si", "Si", "Si", "Si", "Si", "Si", "Si", "Si", "Si", "Si", "Si", "Si", "Si", "Si", "Si", "Si", "Si", "Si", "Si", "Si", "Si", "Si", "Si", "Si", "Si", "Si", "Si", "Si", "Si", "Si", "Si", "Si", "Si", "Si", "Si", "Si", "Si", "Si", "Si", "Si", "Si", "Si", "Si", "Si", "Si", "Si", "Si", "Si", "Si", "Si", "Si", "Si", "Si", "Si", "Si", "Si", "Si", "Si", "Si", "Si", "Si", "Si", "Si", "Si", "Si", "Si", "Si", "Si", "Si", "Mg", "Mg", "Ga", "Ga", "Mg", "Mg", "Mg", "Mg", "Mg", "Mg", "Mg", "Ga", "Ga", "Mg", "Mg", "Mg", "Ga", "Ga", "Mg", "Mg", "Mg", "Mg", "Mg", "Mg", "Ga", "Ga", "Mg", "Mg", "Mg", "Mg", "Ga", "Ga", "Mg", "Mg", "Mg", "Mg", "Mg", "Mg"], "cartesian_positions_angstrom": [[-7.309, -5.06, -15.4], [-9.287, -10.635, -15.35], [-8.559, -7.659, -14.899], [-6.753, -2.278, -14.682], [-3.666, -6.718, -14.206], [-5.664, -8.852, -13.955], [-1.819, -0.89, -13.825], [-3.819, -3.372, -13.588], [-10.926, -10.013, -13.154], [-8.965, -4.941, -13.104], [-6.009, -5.314, -13.012], [-7.953, -10.002, -13.009], [-7.653, -1.389, -11.722], [-5.733, -2.806, -11.687], [-9.63, -8.146, -11.631], [-3.796, -1.36, -11.59], [-5.791, -8.089, -11.594], [-1.885, -2.799, -11.561], [-3.859, -6.68, -11.547], [-7.734, -6.714, -11.478], [-7.675, -0.034, -9.72], [-5.755, -9.537, -9.698], [-9.618, -9.508, -9.663], [-3.844, -0.006, -9.642], [-5.765, -4.05, -9.647], [-3.833, -5.393, -9.584], [-1.903, -4.053, -9.566], [-7.688, -5.42, -9.533], [-5.754, -8.186, -7.733], [-7.686, -1.336, -7.73], [-9.611, -8.172, -7.705], [-3.847, -1.341, -7.692], [-5.769, -2.699, -7.708], [-3.839, -6.809, -7.699], [-1.919, -2.685, -7.666], [-7.677, -6.823, -7.662], [-9.617, -9.517, -5.769], [-5.761, -9.519, -5.779], [-5.766, -4.074, -5.781], [-1.918, -4.082, -5.766], [-7.686, -5.442, -5.759], [-3.846, -5.442, -5.774], [-3.845, 0.01, -5.764], [0.005, -0.001, -5.78], [-7.693, -6.8, -3.846], [-3.846, -6.8, -3.846], [-3.846, -1.36, -3.846], [-7.693, -1.36, -3.846], [-5.77, -2.72, -3.846], [-1.923, -2.72, -3.846], [-5.77, -8.159, -3.846], [-9.616, -8.159, -3.846], [-5.77, -4.08, -1.923], [-1.923, -4.08, -1.923], [-5.77, -9.519, -1.923], [-9.616, -9.519, -1.923], [-3.846, 0.0, -1.923], [0.0, 0.0, -1.923], [-3.846, -5.44, -1.923], [-7.693, -5.44, -1.923], [-3.846, -1.36, 0.0], [-7.693, -1.36, 0.0], [-3.846, -6.8, 0.0], [-7.693, -6.8, 0.0], [-5.77, -8.159, 0.0], [-9.616, -8.159, 0.0], [-1.923, -2.72, 0.0], [-5.77, -2.72, 0.0], [-5.77, -9.519, 1.923], [-9.616, -9.519, 1.923], [-1.923, -4.08, 1.923], [-5.77, -4.08, 1.923], [-3.846, -5.44, 1.923], [-7.693, -5.44, 1.923], [0.0, 0.0, 1.923], [-3.846, 0.0, 1.923], [-3.846, -6.8, 3.846], [-7.693, -6.8, 3.846], [-7.693, -1.36, 3.846], [-3.846, -1.36, 3.846], [-1.923, -2.72, 3.846], [-5.77, -2.72, 3.846], [-9.616, -8.159, 3.846], [-5.77, -8.159, 3.846], [-1.928, -4.08, 5.777], [-5.771, -4.084, 5.758], [-9.619, -9.53, 5.762], [-5.776, -9.52, 5.775], [-0.008, -0.002, 5.765], [-3.848, -0.009, 5.782], [-7.699, -5.439, 5.769], [-3.85, -5.446, 5.774], [-7.692, -1.361, 7.687], [-9.629, -8.171, 7.68], [-5.774, -2.724, 7.675], [-5.79, -8.163, 7.709], [-3.84, -1.369, 7.718], [-7.716, -6.813, 7.685], [-3.86, -6.81, 7.702], [-1.917, -2.728, 7.716], [-3.85, -10.853, 9.591], [-5.766, -9.516, 9.65], [-9.598, -9.514, 9.619], [-5.821, -4.103, 9.58], [-3.84, -0.019, 9.661], [-3.865, -5.421, 9.611], [-7.723, -5.49, 9.634], [-1.94, -4.088, 9.656], [-7.832, -1.336, 11.494], [-5.896, -2.748, 11.488], [-3.948, -1.388, 11.621], [-3.74, -6.752, 11.546], [-9.58, -8.218, 11.594], [-2.006, -2.78, 11.653], [-5.661, -8.165, 11.592], [-7.625, -6.849, 11.605], [-7.734, -4.439, 12.653], [-9.693, -10.624, 12.769], [-4.634, -11.134, 13.654], [-3.062, -5.593, 13.594], [-4.879, -3.506, 13.866], [-6.595, -9.095, 13.895], [-5.776, -6.31, 13.868], [-3.639, -0.885, 14.293], [-3.501, -8.434, 14.08], [-1.774, -3.166, 14.482], [-8.693, -6.64, 15.174], [-8.834, -9.628, 15.316], [-6.991, -4.266, 15.398], [-6.664, -1.387, 15.421], [-5.524, -10.874, 16.28], [-3.873, -5.416, 16.218], [-5.384, -7.922, 16.336], [-3.453, -2.524, 16.57], [-10.629, -8.944, 17.183], [-8.695, -3.574, 17.361], [-4.797, -0.379, 17.64], [-6.764, -5.849, 17.696], [-7.704, -8.532, 17.699], [-5.802, -3.127, 17.835], [-7.485, -0.909, 18.121], [-9.482, -6.344, 17.992], [-4.288, -6.88, 19.02], [-2.326, -1.463, 19.053], [-3.316, -4.202, 19.076], [-5.182, -9.61, 19.049], [-5.771, -4.745, 20.22], [-7.673, -10.176, 19.986], [-9.447, -7.938, 20.373], [-7.562, -2.509, 20.503], [-8.514, -5.221, 20.426], [-10.418, -10.624, 20.484], [-6.616, -7.499, 20.818], [-4.659, -2.02, 20.775]]}, "structure_relaxed_in_r2scan": {"lattice_angstrom": [[-7.693, 0.0, 0.0], [-3.846, -10.879, 0.0], [-4.58, -3.325, 36.824]], "species": ["Ga", "Ga", "Mg", "Mg", "Mg", "Ga", "Mg", "Mg", "Mg", "Mg", "Mg", "Mg", "Si", "Si", "Si", "Si", "Si", "Si", "Si", "Si", "Si", "Si", "Si", "Si", "Si", "Si", "Si", "Si", "Si", "Si", "Si", "Si", "Si", "Si", "Si", "Si", "Si", "Si", "Si", "Si", "Si", "Si", "Si", "Si", "Si", "Si", "Si", "Si", "Si", "Si", "Si", "Si", "Si", "Si", "Si", "Si", "Si", "Si", "Si", "Si", "Si", "Si", "Si", "Si", "Si", "Si", "Si", "Si", "Si", "Si", "Si", "Si", "Si", "Si", "Si", "Si", "Si", "Si", "Si", "Si", "Si", "Si", "Si", "Si", "Si", "Si", "Si", "Si", "Si", "Si", "Si", "Si", "Si", "Si", "Si", "Si", "Si", "Si", "Si", "Si", "Si", "Si", "Si", "Si", "Si", "Si", "Si", "Si", "Si", "Si", "Si", "Si", "Si", "Si", "Si", "Si", "Mg", "Mg", "Ga", "Ga", "Mg", "Mg", "Mg", "Mg", "Mg", "Mg", "Mg", "Ga", "Ga", "Mg", "Mg", "Mg", "Ga", "Ga", "Mg", "Mg", "Mg", "Mg", "Mg", "Mg", "Ga", "Ga", "Mg", "Mg", "Mg", "Mg", "Ga", "Ga", "Mg", "Mg", "Mg", "Mg", "Mg", "Mg"], "cartesian_positions_angstrom": [[-7.313, -5.091, -15.378], [-9.285, -10.671, -15.36], [-8.56, -7.684, -14.936], [-6.76, -2.297, -14.742], [-3.69, -6.787, -14.199], [-5.66, -8.88, -13.969], [-1.8, -0.873, -13.856], [-3.842, -3.358, -13.622], [-10.925, -10.009, -13.162], [-8.992, -4.978, -13.107], [-6.015, -5.324, -12.993], [-7.943, -10.001, -13.023], [-7.65, -1.398, -11.722], [-5.732, -2.81, -11.687], [-9.641, -8.134, -11.624], [-3.8, -1.367, -11.593], [-5.788, -8.089, -11.613], [-1.889, -2.804, -11.572], [-3.873, -6.69, -11.514], [-7.738, -6.727, -11.464], [-7.68, -0.034, -9.728], [-5.764, -9.53, -9.714], [-9.626, -9.502, -9.66], [-3.847, -0.005, -9.644], [-5.765, -4.047, -9.641], [-3.832, -5.387, -9.575], [-1.903, -4.047, -9.566], [-7.69, -5.421, -9.533], [-5.756, -8.183, -7.741], [-7.69, -1.326, -7.73], [-9.614, -8.172, -7.706], [-3.855, -1.336, -7.692], [-5.776, -2.697, -7.71], [-3.842, -6.804, -7.695], [-1.921, -2.681, -7.67], [-7.68, -6.818, -7.662], [-9.618, -9.512, -5.77], [-5.763, -9.514, -5.785], [-5.769, -4.072, -5.784], [-1.92, -4.077, -5.771], [-7.687, -5.442, -5.759], [-3.847, -5.441, -5.773], [-3.847, 0.013, -5.768], [0.004, 0.005, -5.781], [-7.693, -6.8, -3.846], [-3.846, -6.8, -3.846], [-3.846, -1.36, -3.846], [-7.693, -1.36, -3.846], [-5.77, -2.72, -3.846], [-1.923, -2.72, -3.846], [-5.77, -8.159, -3.846], [-9.616, -8.159, -3.846], [-5.77, -4.08, -1.923], [-1.923, -4.08, -1.923], [-5.77, -9.519, -1.923], [-9.616, -9.519, -1.923], [-3.846, 0.0, -1.923], [0.0, 0.0, -1.923], [-3.846, -5.44, -1.923], [-7.693, -5.44, -1.923], [-3.846, -1.36, 0.0], [-7.693, -1.36, 0.0], [-3.846, -6.8, 0.0], [-7.693, -6.8, 0.0], [-5.77, -8.159, 0.0], [-9.616, -8.159, 0.0], [-1.923, -2.72, 0.0], [-5.77, -2.72, 0.0], [-5.77, -9.519, 1.923], [-9.616, -9.519, 1.923], [-1.923, -4.08, 1.923], [-5.77, -4.08, 1.923], [-3.846, -5.44, 1.923], [-7.693, -5.44, 1.923], [0.0, 0.0, 1.923], [-3.846, 0.0, 1.923], [-3.846, -6.8, 3.846], [-7.693, -6.8, 3.846], [-7.693, -1.36, 3.846], [-3.846, -1.36, 3.846], [-1.923, -2.72, 3.846], [-5.77, -2.72, 3.846], [-9.616, -8.159, 3.846], [-5.77, -8.159, 3.846], [-1.922, -4.08, 5.778], [-5.763, -4.082, 5.763], [-9.615, -9.53, 5.76], [-5.772, -9.518, 5.78], [-0.003, -0.002, 5.766], [-3.842, -0.01, 5.782], [-7.691, -5.437, 5.77], [-3.843, -5.447, 5.777], [-7.679, -1.362, 7.687], [-9.613, -8.169, 7.671], [-5.762, -2.728, 7.683], [-5.778, -8.164, 7.713], [-3.826, -1.371, 7.717], [-7.702, -6.807, 7.686], [-3.848, -6.808, 7.708], [-1.905, -2.73, 7.711], [-3.818, -10.852, 9.585], [-5.74, -9.518, 9.647], [-9.566, -9.512, 9.601], [-5.804, -4.1, 9.592], [-3.812, -0.022, 9.654], [-3.846, -5.426, 9.62], [-7.707, -5.496, 9.638], [-1.922, -4.088, 9.646], [-7.794, -1.329, 11.493], [-5.855, -2.738, 11.504], [-3.898, -1.394, 11.612], [-3.719, -6.766, 11.557], [-9.553, -8.213, 11.565], [-1.957, -2.774, 11.634], [-5.639, -8.166, 11.586], [-7.6, -6.848, 11.618], [-7.718, -4.428, 12.659], [-9.66, -10.622, 12.713], [-4.592, -11.182, 13.678], [-3.106, -5.58, 13.614], [-4.899, -3.524, 13.888], [-6.563, -9.117, 13.892], [-5.824, -6.321, 13.931], [-3.64, -0.9, 14.302], [-3.491, -8.418, 14.071], [-1.796, -3.181, 14.487], [-8.735, -6.618, 15.191], [-8.813, -9.615, 15.327], [-7.021, -4.267, 15.432], [-6.665, -1.396, 15.452], [-5.562, -10.873, 16.306], [-3.9, -5.409, 16.228], [-5.406, -7.922, 16.371], [-3.487, -2.492, 16.594], [-10.637, -8.942, 17.204], [-8.736, -3.554, 17.362], [-4.821, -0.369, 17.674], [-6.79, -5.839, 17.711], [-7.727, -8.518, 17.746], [-5.848, -3.11, 17.862], [-7.532, -0.871, 18.107], [-9.526, -6.326, 17.987], [-4.31, -6.865, 19.039], [-2.342, -1.45, 19.09], [-3.343, -4.186, 19.095], [-5.183, -9.59, 19.083], [-5.79, -4.732, 20.236], [-7.683, -10.169, 20.018], [-9.47, -7.915, 20.339], [-7.575, -2.467, 20.528], [-8.527, -5.184, 20.375], [-10.42, -10.604, 20.489], [-6.634, -7.493, 20.834], [-4.683, -2.012, 20.807]]}}], "run_times": ["structure search with the learned potential PET-MAD (154 atoms): 754 s on 16 vCPUs (AMD EPYC).", "r²SCAN relaxation in our DFT code (154 atoms): 188 s on 16 vCPUs (Intel Xeon).", "r²SCAN single point in our DFT code (154 atoms): 736 s on 16 vCPUs (Intel Xeon)."]}